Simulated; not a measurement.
{"material": "V₂C on c-BN(110)", "family": "contacts to nitride semiconductors", "design": {"semiconductor": "c-BN", "face": "(110)", "contact": "V2C"}, "name": "V₂C on c-BN(110)", "semiconductor": "c-BN", "semiconductor_face": "(110)", "contact": "V2C", "contact_structure": "relaxed from COD 1533881", "contact_space_group": "Pbcn", "spin": "none, so any magnetic order is left out", "terminating_element": null, "segregated_element": null, "method": "Periodic cells of alternating semiconductor and contact, each with two interfaces and its own orientation of the contact, which takes the strain. The learned potential PET-MAD chose each cell's endings and arrangement. Our DFT code then relaxed all but the semiconductor's middle in r²SCAN (PAW, 480 eV). A barrier joins r²SCAN's Fermi level to the bulk's HSE06 band edges through the electrostatic potential in that middle, with spin–orbit coupling in the valence edge. It and the interface energy are means of the cell's two interfaces. The interface energy is against the bulk semiconductor and the strained contact, whose strain energy is the learned potential's, at the chemical potentials given, which are in the middle of any range that is left free, and against the pure element for any added atoms. That with no reservoir has each cell at the potentials that favour it least, of those that the two crystals allow. A relaxation has settled once its forces are under 0.12 eV/Å and the next step promises under 0.03 eV, or once they are under 0.35 eV/Å and two steps have gained under 0.03 eV.", "check_against_measurements": {"summary": "This method failed its comparison with measurements on such contacts. Against published electron barriers of 13 contacts on GaN and AlN, it was 1.16 eV off (root mean square), though studies of n-type and p-type layers differ by more than that among themselves. Within one study, the difference between two contacts was 1.00 eV off, which is worse than the 0.42 eV of predicting none. AlGaN₂, BN, most compounds and interface energies are unchecked. That comparison came before the search was made to favour stoichiometric faces, and a rerun of most of its cases was still worse than predicting none. The calculated gaps of GaN and AlN are 3.15 and 5.61 eV, against a measured 3.43 (Liu et al., MRS Proceedings) and 6.02 (Physical Review B 82, 075208, 2010). So these values are this method's, and aren't known to be a real contact's.", "properties": {}}, "notes": ["with one cell, the barrier is that of the arrangement found, and another search could give a different one", "every interface is clean and at 0 K; the search lets the outer 3 to 4 Å of each crystal mix, which for a reactive metal can take up most or all of the contact, as that may be only 11 Å thick", "the search is short and can miss the lowest arrangement, and the barriers have no image lowering or band bending", "the k-mesh is shifted to leave out the zone's centre, so states at a band's very edge aren't sampled; a negative barrier means that the Fermi level lies in the band, and its size is rough", "VASP supplied the band edges' small steps from the k-mesh to the true extrema, and the spin–orbit shift", "in choosing the cells, any more or less N than a stoichiometric face has was priced at whichever end of the semiconductor's range of chemical potentials favours it least"], "electron_barrier_eV": 2.6, "hole_barrier_eV": 3.18, "hse06_band_gap_eV": 5.78, "interface_energy_J_per_m2": 4.09, "interface_energy_with_no_reservoir_J_per_m2": 4.29, "values_are": "means over the cells", "cells_without_a_result": 0, "barrier_standard_error_eV": 0.32, "barrier_standard_error_is": "from the difference between a cell's two interfaces", "chemical_potentials_against_the_elements_eV": {"B": -1.32, "N": -1.32, "V": -0.45, "C": -0.9}, "cells": [{"contact_face": "(110)", "contact_strains_percent": [2.1, -1.0], "area_angstrom2": 36.9, "formula": "C16B64N64V34", "electron_barrier_eV": 2.6, "hole_barrier_eV": 3.18, "interface_energy_J_per_m2": 4.09, "rough_electron_barriers_at_the_semiconductors_upper_and_lower_faces_from_the_field_in_its_middle_eV": [2.29, 2.92], "k_mesh": [6, 4, 1], "largest_force_eV_per_angstrom": 0.307, "relaxation_settled": true, "thickest_mixed_layer_angstrom": 0.0, "contact_atoms": 50, "contact_atoms_over_3.6_angstrom_from_the_semiconductors": 34, "structure_from_the_learned_potential": {"lattice_angstrom": [[5.11, 0.0, 0.0], [0.0, 7.227, 0.0], [-0.006, -2.583, 35.845]], "species": ["V", "V", "C", "C", "C", "C", "V", "V", "V", "V", "V", "V", "N", "N", "N", "N", "B", "B", "B", "B", "B", "B", "B", "B", "N", "N", "N", "N", "N", "N", "N", "N", "B", "B", "B", "B", "B", "N", "N", "B", "N", "B", "B", "N", "B", "N", "B", "N", "B", "N", "N", "B", "N", "N", "N", "N", "B", "B", "B", "B", "N", "N", "N", "N", "B", "B", "B", "B", "N", "N", "N", "N", "B", "B", "B", "B", "N", "N", "N", "N", "B", "B", "B", "B", "N", "N", "N", "N", "B", "B", "B", "B", "N", "N", "N", "N", "B", "B", "B", "B", "N", "B", "N", "B", "B", "N", "B", "N", "N", "B", "B", "N", "N", "B", "N", "B", "B", "B", "N", "N", "B", "B", "N", "N", "B", "B", "N", "N", "B", "B", "N", "N", "B", "B", "N", "N", "B", "B", "N", "N", "V", "V", "V", "V", "C", "C", "C", "C", "V", "V", "V", "V", "V", "V", "V", "V", "C", "C", "C", "C", "V", "V", "V", "V", "V", "V", "V", "V", "C", "C", "C", "C", "V", "V", "V", "V", "V", "V"], "cartesian_positions_angstrom": [[2.142, 0.661, -13.358], [0.42, 4.274, -13.36], [1.242, 2.446, -13.295], [1.32, 6.058, -13.296], [3.796, 1.341, -12.461], [3.878, 4.954, -12.46], [2.856, 3.153, -12.3], [4.817, 6.766, -12.304], [0.261, 2.024, -11.508], [2.3, 5.637, -11.507], [2.632, 0.852, -10.962], [5.036, 4.464, -10.958], [5.06, 6.23, -9.574], [2.604, 2.624, -9.579], [2.517, 6.354, -9.565], [0.038, 2.738, -9.565], [1.26, 5.48, -9.488], [1.298, 1.869, -9.489], [3.771, 5.489, -9.478], [3.893, 1.879, -9.479], [2.562, 3.588, -8.323], [-0.007, -0.027, -8.324], [2.553, 0.016, -8.28], [0.011, 3.628, -8.283], [1.259, 0.878, -8.285], [3.811, 4.493, -8.286], [3.86, 0.886, -8.283], [1.298, 4.497, -8.276], [2.551, 2.686, -7.025], [5.11, 6.296, -7.03], [2.562, 6.324, -7.017], [5.108, 2.712, -7.019], [3.841, 1.801, -7.0], [3.826, 5.407, -7.001], [1.266, 1.796, -7.001], [1.292, 5.415, -6.993], [2.55, 3.607, -5.736], [3.827, 4.51, -5.741], [3.836, 0.9, -5.745], [5.111, -0.008, -5.744], [1.271, 0.9, -5.741], [2.554, 0.006, -5.735], [5.112, 3.616, -5.732], [1.278, 4.514, -5.739], [3.836, 5.419, -4.46], [2.556, 2.705, -4.466], [3.836, 1.804, -4.46], [5.113, 6.324, -4.469], [1.279, 1.804, -4.461], [5.113, 2.709, -4.467], [2.56, 6.327, -4.47], [1.283, 5.422, -4.461], [3.832, 4.517, -3.194], [3.832, 0.903, -3.194], [1.278, 4.517, -3.194], [1.278, 0.903, -3.194], [0.0, 0.0, -3.194], [0.0, 3.613, -3.194], [2.555, 0.0, -3.194], [2.555, 3.613, -3.194], [0.0, 6.323, -1.916], [0.0, 2.71, -1.916], [2.555, 6.323, -1.916], [2.555, 2.71, -1.916], [1.278, 1.807, -1.916], [1.278, 5.42, -1.916], [3.832, 1.807, -1.916], [3.832, 5.42, -1.916], [1.278, 0.903, -0.639], [1.278, 4.517, -0.639], [3.832, 0.903, -0.639], [3.832, 4.517, -0.639], [2.555, 3.613, -0.639], [2.555, 7.227, -0.639], [5.11, 3.613, -0.639], [5.11, 7.227, -0.639], [2.555, 2.71, 0.639], [2.555, 6.323, 0.639], [0.0, 2.71, 0.639], [0.0, 6.323, 0.639], [3.832, 5.42, 0.639], [3.832, 1.807, 0.639], [1.278, 5.42, 0.639], [1.278, 1.807, 0.639], [3.832, 4.517, 1.916], [3.832, 0.903, 1.916], [1.278, 4.517, 1.916], [1.278, 0.903, 1.916], [0.0, 0.0, 1.916], [0.0, 3.613, 1.916], [2.555, 0.0, 1.916], [2.555, 3.613, 1.916], [0.0, 6.323, 3.194], [0.0, 2.71, 3.194], [2.555, 6.323, 3.194], [2.555, 2.71, 3.194], [1.278, 1.807, 3.194], [1.278, 5.42, 3.194], [3.832, 1.807, 3.194], [3.832, 5.42, 3.194], [3.83, 0.906, 4.465], [2.552, 0.006, 4.454], [3.828, 4.52, 4.471], [5.109, 3.62, 4.453], [5.11, 0.003, 4.459], [1.277, 4.518, 4.474], [2.553, 3.615, 4.461], [1.275, 0.909, 4.477], [2.549, 6.322, 5.746], [3.827, 1.808, 5.726], [3.828, 5.423, 5.726], [5.108, 6.319, 5.749], [5.107, 2.711, 5.746], [1.276, 5.423, 5.73], [2.545, 2.707, 5.747], [1.272, 1.813, 5.73], [-0.0, 3.617, 6.978], [2.558, 0.005, 6.979], [3.832, 4.509, 7.007], [3.835, 0.894, 7.009], [5.117, 0.0, 7.004], [2.552, 3.612, 6.999], [1.282, 0.902, 7.023], [1.275, 4.512, 7.028], [3.824, 1.805, 8.268], [3.843, 5.42, 8.274], [0.007, 6.316, 8.297], [2.554, 2.705, 8.292], [1.285, 1.807, 8.308], [1.271, 5.422, 8.308], [-0.003, 2.669, 8.321], [2.554, 6.279, 8.318], [2.563, 0.14, 9.313], [5.107, 3.759, 9.315], [3.806, 0.891, 9.531], [3.862, 4.502, 9.536], [5.079, 0.013, 9.575], [2.594, 3.624, 9.575], [1.311, 0.846, 9.599], [1.255, 4.463, 9.598], [2.698, 1.701, 11.157], [4.98, 5.311, 11.158], [2.178, 4.179, 11.747], [0.387, 0.568, 11.749], [1.148, 2.466, 11.99], [1.414, 6.081, 11.99], [3.817, 1.226, 12.732], [3.857, 4.84, 12.732], [2.987, 6.632, 12.884], [4.686, 3.021, 12.884], [2.161, 1.998, 13.706], [0.403, 5.614, 13.708], [2.95, 4.404, 14.56], [4.72, 0.79, 14.56], [0.382, 3.364, 15.416], [2.177, 6.978, 15.418], [1.269, 1.541, 15.46], [1.291, 5.154, 15.461], [3.834, 4.024, 16.347], [3.836, 0.41, 16.348], [2.941, 2.206, 16.384], [4.729, 5.82, 16.385], [2.176, 4.766, 17.213], [0.385, 1.156, 17.214], [2.939, 7.182, 18.126], [4.726, 3.568, 18.126], [0.385, 6.133, 18.964], [2.169, 2.519, 18.965], [1.276, 4.313, 18.99], [1.278, 0.7, 18.991], [3.825, 6.795, 19.888], [3.839, 3.181, 19.889], [2.944, 4.974, 19.902], [4.72, 1.362, 19.903], [2.169, 0.318, 20.761], [0.386, 3.934, 20.761], [2.959, 2.73, 21.666], [4.702, 6.341, 21.665]]}, "structure_relaxed_in_r2scan": {"lattice_angstrom": [[5.11, 0.0, 0.0], [0.0, 7.227, 0.0], [-0.001, -2.471, 35.797]], "species": ["V", "V", "C", "C", "C", "C", "V", "V", "V", "V", "V", "V", "N", "N", "N", "N", "B", "B", "B", "B", "B", "B", "B", "B", "N", "N", "N", "N", "N", "N", "N", "N", "B", "B", "B", "B", "B", "N", "N", "B", "N", "B", "B", "N", "B", "N", "B", "N", "B", "N", "N", "B", "N", "N", "N", "N", "B", "B", "B", "B", "N", "N", "N", "N", "B", "B", "B", "B", "N", "N", "N", "N", "B", "B", "B", "B", "N", "N", "N", "N", "B", "B", "B", "B", "N", "N", "N", "N", "B", "B", "B", "B", "N", "N", "N", "N", "B", "B", "B", "B", "N", "B", "N", "B", "B", "N", "B", "N", "N", "B", "B", "N", "N", "B", "N", "B", "B", "B", "N", "N", "B", "B", "N", "N", "B", "B", "N", "N", "B", "B", "N", "N", "B", "B", "N", "N", "B", "B", "N", "N", "V", "V", "V", "V", "C", "C", "C", "C", "V", "V", "V", "V", "V", "V", "V", "V", "C", "C", "C", "C", "V", "V", "V", "V", "V", "V", "V", "V", "C", "C", "C", "C", "V", "V", "V", "V", "V", "V"], "cartesian_positions_angstrom": [[2.154, 0.609, -13.354], [0.402, 4.222, -13.354], [1.237, 2.398, -13.276], [1.318, 6.011, -13.276], [3.784, 1.317, -12.445], [3.881, 4.93, -12.446], [2.868, 3.142, -12.295], [4.797, 6.755, -12.296], [0.254, 1.996, -11.523], [2.302, 5.609, -11.523], [2.682, 0.855, -10.911], [4.983, 4.469, -10.911], [5.064, 6.26, -9.614], [2.602, 2.645, -9.612], [2.524, 6.371, -9.567], [0.032, 2.759, -9.566], [1.263, 5.506, -9.508], [1.292, 1.892, -9.508], [3.764, 5.509, -9.499], [3.902, 1.893, -9.499], [2.563, 3.611, -8.328], [-0.009, -0.002, -8.331], [2.545, 0.041, -8.296], [0.004, 3.656, -8.294], [1.26, 0.908, -8.297], [3.807, 4.521, -8.29], [3.853, 0.904, -8.292], [1.292, 4.518, -8.3], [2.554, 2.705, -7.03], [5.108, 6.324, -7.03], [2.551, 6.331, -7.025], [5.109, 2.724, -7.021], [3.838, 1.811, -7.015], [3.827, 5.426, -7.012], [1.27, 1.815, -7.015], [1.277, 5.425, -7.017], [2.551, 3.613, -5.747], [3.828, 4.518, -5.739], [3.828, 0.9, -5.744], [5.111, 0.005, -5.749], [1.277, 0.906, -5.745], [2.549, -0.002, -5.747], [5.109, 3.619, -5.744], [1.278, 4.518, -5.745], [3.83, 5.426, -4.467], [2.556, 2.707, -4.47], [3.837, 1.808, -4.47], [5.112, 6.325, -4.472], [1.275, 1.808, -4.47], [5.111, 2.715, -4.468], [2.552, 6.326, -4.466], [1.278, 5.421, -4.47], [3.832, 4.517, -3.194], [3.832, 0.903, -3.194], [1.278, 4.517, -3.194], [1.278, 0.903, -3.194], [0.0, 0.0, -3.194], [0.0, 3.613, -3.194], [2.555, 0.0, -3.194], [2.555, 3.613, -3.194], [0.0, 6.323, -1.916], [0.0, 2.71, -1.916], [2.555, 6.323, -1.916], [2.555, 2.71, -1.916], [1.278, 1.807, -1.916], [1.278, 5.42, -1.916], [3.832, 1.807, -1.916], [3.832, 5.42, -1.916], [1.278, 0.903, -0.639], [1.278, 4.517, -0.639], [3.832, 0.903, -0.639], [3.832, 4.517, -0.639], [2.555, 3.613, -0.639], [2.555, 7.227, -0.639], [5.11, 3.613, -0.639], [5.11, 7.227, -0.639], [2.555, 2.71, 0.639], [2.555, 6.323, 0.639], [0.0, 2.71, 0.639], [0.0, 6.323, 0.639], [3.832, 5.42, 0.639], [3.832, 1.807, 0.639], [1.278, 5.42, 0.639], [1.278, 1.807, 0.639], [3.832, 4.517, 1.916], [3.832, 0.903, 1.916], [1.278, 4.517, 1.916], [1.278, 0.903, 1.916], [0.0, 0.0, 1.916], [0.0, 3.613, 1.916], [2.555, 0.0, 1.916], [2.555, 3.613, 1.916], [0.0, 6.323, 3.194], [0.0, 2.71, 3.194], [2.555, 6.323, 3.194], [2.555, 2.71, 3.194], [1.278, 1.807, 3.194], [1.278, 5.42, 3.194], [3.832, 1.807, 3.194], [3.832, 5.42, 3.194], [3.834, 0.909, 4.475], [2.555, 0.005, 4.463], [3.834, 4.522, 4.473], [5.111, 3.617, 4.464], [5.112, 0.001, 4.469], [1.278, 4.522, 4.478], [2.556, 3.616, 4.469], [1.278, 0.908, 4.472], [2.554, 6.327, 5.749], [3.83, 1.813, 5.743], [3.832, 5.424, 5.742], [5.111, 6.325, 5.755], [5.112, 2.711, 5.751], [1.278, 5.425, 5.751], [2.552, 2.713, 5.755], [1.278, 1.809, 5.746], [0.004, 3.628, 7.0], [2.552, 0.016, 6.996], [3.836, 4.525, 7.016], [3.829, 0.915, 7.018], [5.11, 0.007, 7.034], [2.553, 3.621, 7.033], [1.276, 0.909, 7.028], [1.278, 4.524, 7.031], [3.819, 1.82, 8.31], [3.845, 5.433, 8.304], [0.002, 6.327, 8.321], [2.552, 2.716, 8.319], [1.289, 1.817, 8.331], [1.27, 5.436, 8.333], [0.002, 2.686, 8.321], [2.556, 6.305, 8.32], [2.554, 0.141, 9.354], [5.11, 3.753, 9.352], [3.804, 0.891, 9.536], [3.861, 4.506, 9.532], [5.093, 0.051, 9.59], [2.571, 3.664, 9.59], [1.307, 0.871, 9.591], [1.247, 4.484, 9.59], [2.774, 1.751, 11.161], [4.89, 5.364, 11.16], [2.187, 4.236, 11.795], [0.368, 0.623, 11.795], [1.192, 2.479, 11.97], [1.362, 6.092, 11.969], [3.83, 1.288, 12.757], [3.835, 4.901, 12.757], [2.962, 6.694, 12.875], [4.702, 3.081, 12.876], [2.188, 2.056, 13.706], [0.366, 5.67, 13.705], [2.94, 4.451, 14.557], [4.724, 0.838, 14.557], [0.374, 3.4, 15.404], [2.18, 7.014, 15.404], [1.276, 1.575, 15.449], [1.278, 5.188, 15.448], [3.827, 4.081, 16.329], [3.837, 0.468, 16.329], [2.939, 2.26, 16.374], [4.725, 5.874, 16.374], [2.169, 4.832, 17.208], [0.385, 1.219, 17.208], [2.934, 7.226, 18.095], [4.729, 3.613, 18.095], [0.379, 6.181, 18.936], [2.174, 2.568, 18.936], [1.274, 4.359, 18.978], [1.28, 0.746, 18.978], [3.824, 6.869, 19.856], [3.839, 3.255, 19.856], [2.938, 5.046, 19.887], [4.725, 1.433, 19.887], [2.168, 0.39, 20.748], [0.385, 4.003, 20.748], [2.968, 2.782, 21.633], [4.695, 6.395, 21.634]]}}], "notes_on_the_results": {"notes": ["the search could add or remove atoms at the chemical potentials given, as if from a reservoir, and the interface energy includes what that gained; had the two crystals been their only source, with pure elements left over, the same cells would give 4.29 J/m², or less if those elements reacted in turn"]}, "run_times": ["structure search with the learned potential PET-MAD (178 atoms): 522 s on 16 vCPUs (Intel Xeon).", "r²SCAN relaxation in our DFT code (178 atoms): 626 s on 16 vCPUs (Intel Xeon).", "r²SCAN single point in our DFT code (178 atoms): 724 s on 16 vCPUs (Intel Xeon)."]}